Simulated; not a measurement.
{"formula": "CuHgSeBr", "space_group": "Pmma", "property": "point defect", "of": {"defect": "Br vacancy", "site": ["Br", "2e", 0.25, 0, 0.0486]}, "method": {"name": "r²SCAN+rVV10 supercell at one k-point, searched from several starting structures in PBEsol, corrected for its size, and set against HSE06's band edges", "program": "VASP 6.6.1, with our DFT code for the band edges and the permittivity, and pydefect 0.10.1 for the correction", "known_error": "Seven anion vacancies' levels were 0.6 eV from measured ones on average; formation energies were 0.5 eV off for Schottky and Frenkel pairs, nearly all in halides, and a like calculation of neutral oxygen vacancies was 0.8 eV off."}, "notes": ["Charges from +1 to −1 were calculated, in a supercell of 48 atoms whose images lie 9.6 Å apart. There, at one mean-value k-point, away from Γ, VASP relaxed seven defect structures with PBEsol, and then, with r²SCAN+rVV10, the best at each charge that the defect held. A relaxation stops, often at its first step in the second functional, once it is predicted to gain under 4 meV more in the first or 8 meV in the second, and that gain is counted. One that runs out of steps may have up to 50 meV left. The size correction (after Kumagai and Oba) uses a static permittivity of 9.1 to 13.5 by axis. Of two sites it is on the one that is lowest at a charge of +1, by 0.17 eV in PBEsol. Its other charges were started only there, and on another site its levels may differ.", "The remaining notes are on the crystal's structure and ground state.", "r²SCAN binds monovalent Cu in halides too weakly against divalent Cu and the metal, by 0.3 to 0.5 eV for each Cu atom in our tests against measurement. So it makes the real CuCl, CuBr and CuI unstable, and halides with less Cu too stable.", "r²SCAN+rVV10 puts Cu's and Ag's filled d levels too high, so such a compound's gap is typically 0.6 to 1.1 eV too narrow, and can close."], "caution": "Some of these results are doubtful; see the notes after them.", "structure": {"cell": {"a": 9.883, "b": 4.264, "c": 9.631}, "sites": [["Cu", "4i", 0.1109, 0, 0.279], ["Hg", "2b", 0, 0.5, 0], ["Hg", "2f", 0.25, 0.5, 0.7152], ["Se", "4j", -0.004, 0.5, 0.7399], ["Br", "2e", 0.25, 0, 0.0486], ["Br", "2e", 0.25, 0, 0.4878]], "relaxed_in": "r²SCAN+rVV10", "starting_structure": "a measured one from the Crystallography Open Database"}, "values": {"host_band_gap_eV": 1.82, "stable_charges": [1, 0], "further_charges_may_be_stable": true, "transition_levels": [{"charges": "+1/0", "above_valence_band_eV": null, "below_conduction_band_eV": null}], "formation_energy_with_fermi_level_at_valence_band_top_eV": {"+1": 0.33, "0": null, "-1": 4.38}, "formation_energy_with_fermi_level_in_mid_gap_eV": 1.24, "growth_for_these_energies": {"chemical_potentials_from_elements_at_0_K_eV": {"Br": -0.69}, "in_equilibrium_with": ["the phases into which the crystal would decompose, in its place", "solid Cu₃Br₄ from OQMD", "solid HgBr from the Materials Project", "solid Cu₃Se₂ from the Materials Project", "solid Hg₃Se₂Br₂ from the Materials Project"]}}, "ground_state": {"method": "r²SCAN+rVV10", "program": "our DFT code", "energy_above_hull_meV_per_atom": 23, "magnetic_order": "none"}, "notes_on_the_results": {"notes": ["Aligned by the mean electrostatic potential, HSE06's valence-band top lies 0.74 eV below r²SCAN+rVV10's, and its conduction-band bottom 0.21 eV above r²SCAN+rVV10's, whose gap is 0.86 eV with the supercell's settings. These values leave out spin–orbit coupling, which hardly changes the ground state's gap. Unless it is said below, a deep level stays put while those edges move, so its depth changes by that edge's shift.", "The level (+1/0) isn't settled: at a charge of 0, the search for a trapped electron found only one that has at most a quarter of its orbital on any one atom, and whose depth this method can't give. It isn't known whether the defect can turn negative.", "At a charge of +1, its 2 nearest Cu (at first 2.61 Å away) move about 0.65 Å outwards.", "At a charge of −1 it or the atoms near it can rearrange, but the best such structure that was found misses being stable by 0.45 eV where it comes nearest: its 2 nearest Cu (at first 2.61 Å away) move by under 0.05 Å on average.", "By these energies the crystal can't form from Br₂ at 1000 K and 1 bar (−1.08 eV for Br), so, of the growths that its competing phases allow, the one that needs the least of that gas is taken, whether or not it is the best. These energies put the crystal 23 meV per atom above its competing phases of other formulas, which is within the functional's error, so it is taken as level with them, which narrows the chemical potentials' range or fixes them.", "These further numbers aren't settled. At a charge of 0 the search for a trapped electron found one that is bound by 0.28 eV, but only 17% of it lies on its leading atom. The distortion that traps the electron costs 0.77 eV, so that its light would peak at 0.77 eV.", "With the Fermi level at the conduction-band bottom, Se on Br's site and a distant vacancy of Se together cost 1.9 eV less, so there this vacancy may turn into such a pair. A separate search, for the crystal's doping limits, found this defect lower, with a formation energy at the valence-band top of 2.25 eV at a charge of −1, though perhaps on another site. So a stable charge or a level may be missing or wrong here.", "These numbers aren't settled, and are only for information. With the Fermi level at the valence-band top, the formation energy came out at 2.11 eV or less at a charge of 0. A bound isn't a run's energy, but that of the next charge with a weakly bound carrier added."]}, "run_times": {"this_property": ["Our DFT code, r²SCAN single point, 2 runs (16 atoms): 16 s (24 k-points) and 31 s (108 k-points) on 4 vCPUs (AMD EPYC).", "Our DFT code, r²SCAN single point with band energies (16 atoms, 72 k-points, bands at 81 k-points): 34 s on 16 vCPUs (AMD EPYC).", "Our DFT code, r²SCAN single point with band energies (16 atoms, 72 k-points, bands at 4 k-points): 26 s on 4 vCPUs (AMD EPYC).", "Our DFT code, HSE06 single point with band energies (16 atoms, 63 k-points, bands at 2 k-points): 2.1 min on 32 vCPUs (AMD EPYC).", "Our DFT code, r²SCAN single point with band energies (16 atoms, 63 k-points, bands at 4 k-points): 15 s on 4 vCPUs (AMD EPYC).", "Our DFT code, r²SCAN DFPT Γ-point phonons, permittivity and Born charges with their ground state (16 atoms, 72 k-points, further k-points of its own for the field's response): 3.1 min on 16 vCPUs (AMD EPYC).", "pydefect, finite-size charge corrections, 9 runs: 2 to 5 s each on 4 vCPUs, summing to 22 s.", "Its runs, timed or not, include those on the perfect crystal, and any on an element, but not those behind its hull of competing phases."]}}